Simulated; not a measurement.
{"formula": "FeNiCu", "space_group": "P4/nmm", "property": "electric field gradients and quadrupole couplings", "method": {"name": "r²SCAN", "program": "our DFT code", "known_error": "In our tests on 74 crystals, none a known magnet or with a U, 83 quadrupole couplings lay typically 10% from the measured ones, but small ones can be far off, and in four salts with nearly degenerate d orbitals Fe's Mössbauer splittings were mostly 1.6 to 3 times too large."}, "notes": ["The gradients are for atoms at rest. Vzz is the tensor's principal value of largest size. A coupling is the size of eQVzz/h, for the isotope's tabulated quadrupole moment Q (Stone, IAEA, INDC(NDS)-0833, 2021).", "The gradient at Ni is less sure than the known error says. In our repeats of gradients over 0.3 × 10²¹ V/m² that passed our other checks, our DFT code's and VASP's sizes differed by over a quarter at 17 of 48 sites of Ni and 12 of 44 of Ir, against 4% of all others.", "The gradients are those of the magnetic state, whose order, uneven filling of the orbitals or slight distortion can give a site a gradient or an asymmetry that the structure's symmetry forbids. Where it makes a site's atoms differ, the largest is given. An NQR line leaves out the hyperfine field of that order, which would split it.", "The remaining notes are on the crystal's structure and ground state.", "r²SCAN puts the magnetic metals Cr, Fe and Co too low in energy beside many of their compounds, so one that has been made can seem unstable, most of all where that element is among its competing phases.", "r²SCAN can give a metal moments that are too large, or that the real one lacks, and can choose the wrong order."], "caution": "Some of these results are doubtful; see the notes after them.", "values": {"sites": {"Fe": {"Vzz_1e21_V_per_m2": 0.67, "asymmetry": 0.0}, "Ni": {"Vzz_1e21_V_per_m2": 1.11, "asymmetry": 0.0, "isotope": "61Ni", "quadrupole_coupling_size_MHz": 4.37, "highest_NQR_line_MHz": 2.18}, "Cu": {"Vzz_1e21_V_per_m2": -0.21, "asymmetry": 0.0, "Vzz_axis": "along c", "isotope": "63Cu", "quadrupole_coupling_size_MHz": 1.11, "highest_NQR_line_MHz": 0.556}}}, "structure": {"origin_choice": 2, "cell": {"a": 2.499, "c": 10.815}, "sites": [["Fe", "2c", 0.25, 0.25, 0.0895], ["Ni", "2c", 0.25, 0.25, 0.7478], ["Cu", "2c", 0.25, 0.25, 0.4165]], "relaxed_in": "r²SCAN", "starting_structure": "a calculated one from the Alexandria database"}, "ground_state": {"method": "r²SCAN", "program": "our DFT code", "energy_above_hull_meV_per_atom": 74, "magnetic_order": "antiferromagnetic", "kind_of_order_is_decided_in_this_method": false}, "notes_on_the_results": {"notes": ["By Löwdin's projections, Cu's d orbitals hold 9.78 electrons, and dxy + dx²−y² − (dxz + dyz)/2 − dz² is 0.00, with z along the axis of Vzz. These counts move charge from anions to cations, so they compare only between sites with like neighbours, and to about 0.03 electron. A positive imbalance makes Vzz more positive, but uneven p orbitals, which aren't counted, often outweigh it.", "At Fe and Ni, a coarser mesh of k-points may change the gradient by up to a quarter, or by 0.04 × 10²¹ V/m² where it is small.", "The remaining notes are on the crystal's structure and ground state.", "The magnetic order is undecided, since the lowest states are too close to rank with confidence."]}, "run_times": {"this_property": ["Our DFT code, r²SCAN single point with electric field gradients, 2 runs (12 atoms, spin-polarised): 35 s (784 k-points) and 45 s (1,296 k-points) on 16 vCPUs (AMD EPYC).", "Our DFT code, r²SCAN single point (12 atoms, 784 k-points, spin-polarised): 38 s on 16 vCPUs (AMD EPYC).", "Together these used 31 vCPU-minutes."]}}